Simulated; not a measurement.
{"series": "The ions of M(NMe2)(OH)3, in the gas", "what_changes": "the central atom, M", "about": "These values are gathered from the members' own records, and the series may have further members that aren't given here. A pair of members is compared in the methods that have both. The methods disagree on it if two put it in opposite orders, each by more than any stated margin, and it's otherwise too close to tell if one is within that margin. Signs are counted likewise. A percentage is null where the mean size is within the margin. Agreement between methods doesn't show that they're right.", "quantities": [{"quantity": "the vertical ionisation energy, in eV", "methods_and_checks": ["Single points in PySCF, in a triple-zeta basis with diffuse functions (quadruple zeta for CCSD(T)), on ωB97X-D3(BJ) structures, with a shared spin–orbit shift and, unless the value is vertical, zero-point energy. A member may never have been made. The check that follows covers only the members that are marked as within it. On 24 measured vertical ionisation energies of transition metals' compounds (d⁰ and d¹⁰ halides and oxides, metallocenes and two carbonyls), ωB97M-V is off by a mean of 0.22 eV (2.3%), which passes the limit of 5% that was set beforehand, as do its trends."], "members": [{"member": "Ti(NMe2)(OH)3", "ωB97M-V": 8.38, "PBE0-D3(BJ)": 8.24, "r²SCAN-D4": 8.11, "B2GP-PLYP-D3(BJ)": 8.4, "CCSD(T)": 8.51}, {"member": "Zr(NMe2)(OH)3", "ωB97M-V": 8.02, "PBE0-D3(BJ)": 7.88, "r²SCAN-D4": 7.76, "B2GP-PLYP-D3(BJ)": 8.04, "CCSD(T)": 8.14}, {"member": "Hf(NMe2)(OH)3", "ωB97M-V": 7.99, "PBE0-D3(BJ)": 7.85, "r²SCAN-D4": 7.73, "B2GP-PLYP-D3(BJ)": 8.01, "CCSD(T)": 8.11}], "agreement": {"margin": 0.05, "all methods": {"on_each_member's_sign": {"agree": 3, "disagree": 0}, "on_each_pair's_order": {"agree": 2, "disagree": 0, "too_close_to_tell": 1}}, "PBE0-D3(BJ) against ωB97M-V": {"on_each_member's_sign": {"agree": 3, "disagree": 0}, "on_each_pair's_order": {"agree": 2, "disagree": 0, "too_close_to_tell": 1}, "mean_difference": -0.14, "mean_absolute_difference_as_percent_of_the_mean_size": 1.7, "mean_absolute_difference_in_changes_between_members_as_percent_of_their_mean_size": 0.0}, "r²SCAN-D4 against ωB97M-V": {"on_each_member's_sign": {"agree": 3, "disagree": 0}, "on_each_pair's_order": {"agree": 2, "disagree": 0, "too_close_to_tell": 1}, "mean_difference": -0.263, "mean_absolute_difference_as_percent_of_the_mean_size": 3.2, "mean_absolute_difference_in_changes_between_members_as_percent_of_their_mean_size": 2.6}, "B2GP-PLYP-D3(BJ) against ωB97M-V": {"on_each_member's_sign": {"agree": 3, "disagree": 0}, "on_each_pair's_order": {"agree": 2, "disagree": 0, "too_close_to_tell": 1}, "mean_difference": 0.02, "mean_absolute_difference_as_percent_of_the_mean_size": 0.2, "mean_absolute_difference_in_changes_between_members_as_percent_of_their_mean_size": 0.0}, "CCSD(T) against ωB97M-V": {"on_each_member's_sign": {"agree": 3, "disagree": 0}, "on_each_pair's_order": {"agree": 2, "disagree": 0, "too_close_to_tell": 1}, "mean_difference": 0.123, "mean_absolute_difference_as_percent_of_the_mean_size": 1.5, "mean_absolute_difference_in_changes_between_members_as_percent_of_their_mean_size": 2.6}}}, {"quantity": "the adiabatic ionisation energy, in eV", "methods_and_checks": ["Single points in PySCF, in a triple-zeta basis with diffuse functions (quadruple zeta for CCSD(T)), on ωB97X-D3(BJ) structures, with a shared spin–orbit shift and, unless the value is vertical, zero-point energy. A member may never have been made. Each ion has the lowest form that any start reached. Other isomers weren't searched for, and may lie lower. The check that follows covers only the members that are marked as within it. On 23 measured adiabatic ionisation energies of transition metals' compounds (small oxides, carbonyls, Cp compounds and three monofluorides), ωB97M-V is off by a mean of 0.22 eV (2.9%), which passes the limit of 5% that was set beforehand, as do its trends."], "members": [{"member": "Ti(NMe2)(OH)3", "ωB97M-V": 7.49, "PBE0-D3(BJ)": 7.39, "r²SCAN-D4": 7.32, "B2GP-PLYP-D3(BJ)": 7.51, "CCSD(T)": 7.61}, {"member": "Zr(NMe2)(OH)3", "ωB97M-V": 7.33, "PBE0-D3(BJ)": 7.22, "r²SCAN-D4": 7.15, "B2GP-PLYP-D3(BJ)": 7.36, "CCSD(T)": 7.45}, {"member": "Hf(NMe2)(OH)3", "ωB97M-V": 7.42, "PBE0-D3(BJ)": 7.3, "r²SCAN-D4": 7.22, "B2GP-PLYP-D3(BJ)": 7.44, "CCSD(T)": 7.51}], "agreement": {"margin": 0.05, "all methods": {"on_each_member's_sign": {"agree": 3, "disagree": 0}, "on_each_pair's_order": {"agree": 3, "disagree": 0}}, "PBE0-D3(BJ) against ωB97M-V": {"on_each_member's_sign": {"agree": 3, "disagree": 0}, "on_each_pair's_order": {"agree": 3, "disagree": 0}, "mean_difference": -0.11, "mean_absolute_difference_as_percent_of_the_mean_size": 1.5, "mean_absolute_difference_in_changes_between_members_as_percent_of_their_mean_size": 12.5}, "r²SCAN-D4 against ωB97M-V": {"on_each_member's_sign": {"agree": 3, "disagree": 0}, "on_each_pair's_order": {"agree": 3, "disagree": 0}, "mean_difference": -0.183, "mean_absolute_difference_as_percent_of_the_mean_size": 2.5, "mean_absolute_difference_in_changes_between_members_as_percent_of_their_mean_size": 18.8}, "B2GP-PLYP-D3(BJ) against ωB97M-V": {"on_each_member's_sign": {"agree": 3, "disagree": 0}, "on_each_pair's_order": {"agree": 3, "disagree": 0}, "mean_difference": 0.0233, "mean_absolute_difference_as_percent_of_the_mean_size": 0.3, "mean_absolute_difference_in_changes_between_members_as_percent_of_their_mean_size": 6.3}, "CCSD(T) against ωB97M-V": {"on_each_member's_sign": {"agree": 3, "disagree": 0}, "on_each_pair's_order": {"agree": 3, "disagree": 0}, "mean_difference": 0.11, "mean_absolute_difference_as_percent_of_the_mean_size": 1.5, "mean_absolute_difference_in_changes_between_members_as_percent_of_their_mean_size": 18.8}}}, {"quantity": "the peak of the total cross section for ionisation by electrons, in Å²", "methods_and_checks": ["The binary-encounter-Bethe (BEB) model, on PySCF's Hartree–Fock orbitals with its threshold moved to DFT's ionisation energy, or on G₀W₀'s levels from ωB97X-D3(BJ). Both have core potentials beyond Ne. On 1 measured peak cross section of a transition metal's compound, BEB on Hartree–Fock's levels is off by 0.30 Å² (2.0%), but that is too few to judge."], "members": [{"member": "Ti(NMe2)(OH)3", "BEB on Hartree–Fock's levels": 16.0, "BEB on G₀W₀'s levels": 18.7}, {"member": "Zr(NMe2)(OH)3", "BEB on Hartree–Fock's levels": 17.1, "BEB on G₀W₀'s levels": 19.9}, {"member": "Hf(NMe2)(OH)3", "BEB on Hartree–Fock's levels": 17.0, "BEB on G₀W₀'s levels": 19.7}], "agreement": {"BEB on G₀W₀'s levels against BEB on Hartree–Fock's levels": {"on_each_member's_sign": {"agree": 3, "disagree": 0}, "on_each_pair's_order": {"agree": 3, "disagree": 0}, "mean_difference": 2.73, "mean_absolute_difference_as_percent_of_the_mean_size": 16.4, "mean_absolute_difference_in_changes_between_members_as_percent_of_their_mean_size": 9.1}}}, {"quantity": "the mean static electronic polarisability, in Å³", "methods_and_checks": ["ωB97M-V without its VV10 term, in PySCF, with all electrons in x2c-TZVPPall and diffuse functions. The polarisability is the electronic part alone, from the dipole in small static fields. The check that follows covers only the members that are marked as within it. On 16 measured polarisabilities (of hydrides, halides, three metallocenes and OsO4), ωB97M-V is off by a mean of 0.31 Å³ (3.6%), which passes the limit of 6% that was set beforehand, as do its trends."], "members": [{"member": "Ti(NMe2)(OH)3", "ωB97M-V": 12.9}, {"member": "Zr(NMe2)(OH)3", "ωB97M-V": 13.3}, {"member": "Hf(NMe2)(OH)3", "ωB97M-V": 13.0}]}]}